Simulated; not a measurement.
{"material": "amorphous Ag₅Se₉₅", "nominal_atomic_percent": {"Ag": 5.0, "Se": 95.0}, "how_its_cells_were_made": "The learned potential PET-MAD-S 1.6 cooled 6 melts of about 99 atoms (starting temperature 700 K) at 5.1 to 5.6 K/ps, under 1 GPa and with its pressure corrected to DFT's, to 45% of their starting temperature, and then to 300 K in a few ps. VASP, in r²SCAN+rVV10 without spin, then relaxed each glass's atoms and volume at 0 K. The melts were cooled under a load, which was chosen to bring six trial glasses near their measured densities. So fast a quench leaves more disorder than a real glass has, and the composition may really crystallise or unmix.", "cells": 6, "density": {"method": "The volume that VASP's r²SCAN+rVV10 gave after the learned potential's quench.", "known_error": "It was about 4% under the measured density in 32 chalcogenide glasses and films.", "g_per_cm3": 4.54}, "thermal_conductivity": {"method": "Calculated by the harmonic theory of Allen and Feldman, in r²SCAN+rVV10 without spin, by our plane-wave PAW DFT code. That relaxed each cell's atoms again at its volume, to 0.003 eV/Å, and found its force constants by perturbation theory, at 420 eV and Γ. They were interpolated to 4×4×4 wavevectors. The long-ranged forces of the Born charges are left out in every cell, where the filled and empty levels at that k-point, which may be a defect's, lie within 0.5 eV, and the levels there are smeared by 0.05 eV. A mode's diffusivity sums its couplings to the others by the heat flux, and we gave that sum's delta function a Gaussian's standard deviation of 0.33 to 0.34 meV, which is four spacings of the lower half of the modes. The modes have Bose–Einstein statistics, and the structure is frozen at every temperature. Anharmonicity, the long free paths of sound waves, any electrons' heat and a film's interfaces are left out.", "known_error": "It usually reads low, and it failed its check on changes. For about 35 chalcogenide glasses and films at room temperature, it gave a median of about 0.75 of the measured value, and 0.6 to 1.15 for eight in ten. Most bulk selenides read about 0.7, as did Ge₂Sb₂Te₅, the best-measured film, while one laboratory's films and two Te-rich glasses mostly read high. It followed the changes among bulk Ge–Ga–Se glasses, but among like tellurides it did worse than assuming none. Other temperatures are unchecked, and many such glasses soften or crystallise below 600 K.", "numerical_tests": "In tests on about ten chalcogenide cells, another k-point moved the value at 300 K by up to 4%, and the recommended 500 eV by about 1% at most. Leaving out the Born charges' forces lowered it by 2 to 6%. VASP's force constants, with our own sum, gave 7% more in one cell. Twice the atoms moved GeSe₂'s by −1 ± 3%.", "cautions": ["Some of these results are doubtful; see the notes after them."], "at_300_k_w_per_m_k": 0.146, "its_standard_error_over_the_cells": 0.002, "by_cell_at_300_k_w_per_m_k": {"1": 0.142, "2": 0.144, "3": 0.15, "4": 0.143, "5": 0.139, "6": 0.156}, "thermal_diffusivity_at_300_k_mm2_per_s": 0.108, "by_temperature_w_per_m_k": {"100 K": 0.136, "150 K": 0.142, "200 K": 0.144, "250 K": 0.145, "300 K": 0.146, "400 K": 0.146, "500 K": 0.147, "600 K": 0.147}, "notes_on_the_results": {"cautions": ["In cell 3, some interpolated modes away from Γ are imaginary, and are left out."]}}, "minimum_thermal_conductivity": {"method": "Cahill and Pohl's formula, for comparison, with the speeds of sound from Voigt's averages of VASP's r²SCAN+rVV10 elastic constants. For those a learned potential proposed how the ions follow a strain.", "known_error": "It reads high. For about 35 chalcogenides, the value at 300 K was a median 1.3 times the measured one, and 1.1 to 2.1 for eight in ten. Such cells' Young's moduli average about 14% under the measured ones, so the speeds are probably a little low.", "longitudinal_and_transverse_speeds_km_per_s": [2.12, 1.14], "at_300_k_w_per_m_k": 0.25, "at_high_temperature_w_per_m_k": 0.26}, "thermodynamics": {"method": "Our harmonic sums over the same r²SCAN+rVV10 modes of our DFT code, at constant volume.", "known_error": "They weren't checked against measurements. They leave out anharmonicity, expansion, the glass transition and the configurational entropy.", "heat_capacity_j_per_g_k": {"100 K": 0.231, "150 K": 0.267, "200 K": 0.283, "250 K": 0.292, "300 K": 0.297, "400 K": 0.303, "500 K": 0.305, "600 K": 0.307}, "vibrational_entropy_at_300_k_j_per_k_and_mole_of_atoms": 45.3, "zero_point_energy_mev_per_atom": 23.2}, "vibrations": {"method": "Our sums over the same harmonic r²SCAN+rVV10 modes and Allen–Feldman diffusivities of our DFT code, with the cells pooled. A participation ratio is 1 where all atoms share a mode's energy equally.", "known_error": "They weren't checked against measurements. In four cells of various glasses, VASP's wavenumbers agreed within about 5 cm⁻¹ (root mean square). So small a cell describes the lowest band poorly, and overstates a localised mode's participation ratio.", "columns": ["per cent of the modes", "their mean diffusivity in mm²/s", "per cent of the conductivity at 300 K", "their mean participation ratio at Γ"], "by_wavenumber_per_cm": {"0 to 20": [3.7, 0.377, 13.6, 0.43], "20 to 40": [12.3, 0.242, 28.6, 0.49], "40 to 60": [13.6, 0.179, 23.3, 0.49], "60 to 80": [11.2, 0.128, 13.7, 0.45], "80 to 100": [9.1, 0.091, 7.9, 0.4], "100 to 120": [8.1, 0.07, 5.4, 0.33], "120 to 140": [7.4, 0.045, 3.1, 0.24], "140 to 160": [3.3, 0.018, 0.5, 0.11], "160 to 180": [1.5, 0.004, 0.1, 0.04], "180 to 200": [1.8, 0.009, 0.2, 0.06], "200 to 220": [5.6, 0.019, 0.9, 0.11], "220 to 240": [5.9, 0.02, 1.0, 0.12], "240 to 260": [8.3, 0.015, 1.1, 0.13], "260 to 280": [7.0, 0.01, 0.6, 0.1], "280 to 300": [1.1, 0.002, 0.0, 0.03], "300 to 320": [0.1, 0.001, 0.0, 0.02]}}, "run_times": ["r²SCAN+rVV10 relaxation, perturbation theory and Allen–Feldman sums in our DFT code, 6 runs (97 to 101 atoms): 3,314 to 4,000 s each on 16 vCPUs (AMD EPYC)."]}